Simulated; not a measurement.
{"formula": "Cu2CoF9", "space_group": "C2/m", "property": "electric field gradients and quadrupole couplings", "method": {"name": "r²SCAN+U (U = 2.3 eV on Co)", "program": "dft", "known_error": "In our tests on 74 crystals, none a known magnet or with a U, 83 quadrupole couplings lay typically 10% from the measured ones, but small ones can be far off, and in four salts with nearly degenerate d orbitals Fe's Mössbauer splittings were mostly 1.6 to 3 times too large."}, "notes": ["The gradients are for atoms at rest. Vzz is the tensor's principal value of largest size. A coupling is the size of eQVzz/h, for the isotope's tabulated quadrupole moment Q (Stone, IAEA, INDC(NDS)-0833, 2021). A site's number counts its element's sites in the structure's order.", "The gradients are those of the magnetic state, whose order, uneven filling of the orbitals or slight distortion can give a site a gradient or an asymmetry that the structure's symmetry forbids. Where it makes a site's atoms differ, the largest is given. An NQR line leaves out the hyperfine field of that order, which would split it.", "The remaining notes are on the crystal's structure and ground state.", "r²SCAN+U can choose the wrong magnetic order, or give one to a crystal that really has none.", "With a U, an order of the d orbitals can distort a crystal far more than it really does."], "caution": "The crystal's structure or ground state is in some doubt; see the notes after the results.", "values": {"sites": {"Cu": {"Vzz_1e21_V_per_m2": -0.96, "asymmetry": 0.08, "Vzz_axis": "towards a neighbouring F", "isotope": "63Cu", "quadrupole_coupling_size_MHz": 5.12, "highest_NQR_line_MHz": 2.56}, "Co": {"Vzz_1e21_V_per_m2": 23.1, "asymmetry": 0.11, "isotope": "59Co", "quadrupole_coupling_size_MHz": 235, "highest_NQR_line_MHz": 50.3}, "F1": {"Vzz_1e21_V_per_m2": 25.0, "asymmetry": 0.0}, "F2": {"Vzz_1e21_V_per_m2": 25.4, "asymmetry": 0.01}, "F3": {"Vzz_1e21_V_per_m2": 21.2, "asymmetry": 0.13}, "F4": {"Vzz_1e21_V_per_m2": 20.6, "asymmetry": 0.07}}}, "structure": {"cell": {"a": 9.177, "b": 5.326, "c": 6.467, "beta": 90.49}, "sites": [["Cu", "4i", 0.334, 0, 0.6647], ["Co", "2a", 0, 0, 0], ["F", "2d", 0, 0.5, 0.5], ["F", "4f", 0.25, 0.25, 0.5], ["F", "4i", 0.1714, 0, 0.8357], ["F", "8j", 0.08, 0.2518, 0.1676]], "relaxed_in": "r²SCAN+U (U = 2.3 eV on Co)", "starting_structure": "a calculated one, made by putting other elements into a structure from the Materials Project or the Crystallography Open Database and relaxing it with the learned potential PET-OMat"}, "ground_state": {"method": "r²SCAN+U", "program": "dft", "energy_above_hull_meV_per_atom": 36, "magnetic_order": "antiferromagnetic"}, "notes_on_the_results": {"notes": ["By Löwdin's projections, Cu's d orbitals hold 8.75 electrons, and dxy + dx²−y² − (dxz + dyz)/2 − dz² is −0.01, with z along the axis of Vzz. These counts move charge from anions to cations, so they compare only between sites with like neighbours, and to about 0.03 electron. A positive imbalance makes Vzz more positive, but uneven p orbitals, which aren't counted, often outweigh it.", "The remaining notes are on the crystal's structure and ground state.", "The crystal's structure is within 0.1 Å of space group P-3m1.", "The crystal's relaxation began in space group P-3m1 with 12 atoms in the primitive cell, and didn't keep that symmetry.", "The electrons with a U may settle in several states, and this is the lowest that a search found in this cell.", "The crystal has moments on Cu, which has no U, and in our tests on such compounds the gap in r²SCAN+U was typically a third of HSE06's."]}, "run_times": {"this_property": ["r²SCAN+U single point with electric field gradients (24 atoms, 120 k-points, spin-polarised): 27 s on 16 vCPUs (AMD EPYC).", "r²SCAN+U single point (24 atoms, 120 k-points, spin-polarised): 29 s on 16 vCPUs (AMD EPYC).", "Together these used 15 vCPU-minutes."]}}